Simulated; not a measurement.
{"formula": "KAu(SO4)2", "space_group": "C2/c", "property": "spin–orbit splittings at the band edges", "method": {"name": "r²SCAN with spin–orbit coupling", "program": "dft", "known_error": "In our tests on 11 semiconductors with no atom heavier than tellurium, r²SCAN's split-off energies were typically 5% under the measured ones (in Carrier and Wei, arXiv:cond-mat/0403409), while its gaps are usually too narrow, and its spin splittings have had only one test against measurement (Sakano et al., arXiv:1205.3005)."}, "notes": ["The bands, and so the gap, were made self-consistent with spin–orbit coupling, with no atom moved.", "The crystal has an inversion, which with time reversal keeps every level twofold, so no band's spins are split.", "Coordinates of k are in the reciprocal axes of the conventional cell.", "The remaining notes are on the crystal's structure and ground state.", "In our tests on compounds of Rh, Ir, Pd, Pt or Au with oxygen or a halogen, the gap in r²SCAN was typically 30 to 50% narrower than HSE06's, which may itself be too wide."], "values": {"r²SCAN_gap_without_the_coupling_eV": 1.92, "r²SCAN_gap_with_the_coupling_eV": 1.97, "valence_top_at": "zone-boundary point k = (1, 0, 0)", "conduction_bottom_at": "Γ", "valence_spin_splitting_meV": 0, "valence_spin_splitting_coefficient_α_eV_Å": 0, "conduction_spin_splitting_meV": 0, "conduction_spin_splitting_coefficient_α_eV_Å": 0}, "structure": {"cell": {"a": 11.157, "b": 7.267, "c": 9.462, "beta": 118.41}, "sites": [["K", "4e", 0, 0.4759, 0.25], ["Au", "4a", 0, 0, 0], ["S", "8f", 0.199, 0.0174, 0.861], ["O", "8f", 0.1142, 0.112, 0.2171], ["O", "8f", 0.1479, 0.2017, 0.8207], ["O", "8f", 0.1581, 0.4881, 0.5844], ["O", "8f", 0.1731, 0.064, 0.495]], "relaxed_in": "r²SCAN", "starting_structure": "a measured one from the Crystallography Open Database"}, "ground_state": {"method": "r²SCAN", "program": "dft", "energy_above_hull_meV_per_atom": 0, "magnetic_order": "none"}, "notes_on_the_results": {"notes": ["Without the coupling, neither edge is a threefold level that lies clear of the other bands, so no split-off energy is given."]}, "run_times": {"this_property": ["r²SCAN+SOC single point with band energies (24 atoms, 36 k-points, with a search for the band edges over many further k-points): 24 s on 16 vCPUs (AMD EPYC)."]}}